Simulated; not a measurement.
{"formula": "TlTe2O6", "space_group": "Fd-3m", "property": "band gap", "method": {"name": "HSE06, without phonons or spin–orbit coupling, but for the values that name the coupling", "program": "dft", "known_error": "In our tests HSE06 closed several narrow gaps, of up to 0.3 eV, and an optical one of 0.75 eV. A zero can also be false where the real crystal has a lower symmetry."}, "notes": ["The calculation keeps the crystal's symmetry, so it could miss a gap that needs orbitals or charges to order, or atoms to pair."], "caution": "The crystal's structure or ground state is in some doubt; see the notes after the results.", "structure": {"origin_choice": 2, "cell": {"a": 10.394}, "sites": [["Tl", "8a", 0.125, 0.125, 0.125], ["Te", "16d", 0.5, 0.5, 0.5], ["O", "48f", 0.4317, 0.125, 0.125]], "relaxed_in": "r²SCAN", "starting_structure": "a calculated one from the Alexandria database"}, "values": {"band_gap_eV": 0.0, "band_gap_with_spin_orbit_eV": 0.0}, "ground_state": {"method": "r²SCAN", "program": "dft", "energy_above_hull_meV_per_atom": 24, "band_gap_eV": 0.0, "band_gap_with_spin_orbit_eV": 0.0, "magnetic_order": "none"}, "notes_on_the_results": {"notes": ["The valence and conduction bands overlap, by at least 0.36 eV.", "When HSE06 is made self-consistent with spin–orbit coupling, any gap is still under 0.05 eV.", "The remaining notes are on the crystal's structure and ground state.", "The crystal lies 24 meV per atom above another structure of this formula, one built by analogy with a form of KTe₂O₆, in space group C2/m.", "The ground state's bands, in r²SCAN, touch or overlap only slightly, and that functional can close a real gap."]}, "run_times": {"this_property": ["HSE06 single point with band energies (18 atoms, 4×4×4 k-mesh, bands at 1 k-point): 20 s on 16 vCPUs (AMD EPYC).", "HSE06+SOC single point (18 atoms, 4×4×4 k-mesh): 3.5 min on 32 vCPUs (Intel Xeon).", "Together these used 2.0 vCPU-hours."]}}